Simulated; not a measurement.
{"material": "β-Al₀.₅Ga₁.₅O₃/β-AlIn₀.₅Ga₀.₅O₃ on β-Al₀.₅Ga₁.₅O₃(010)", "family": "junctions of β-Ga₂O₃'s alloys", "design": {"substrate": "beta-Al0.5Ga1.5O3", "face": "010", "first": "beta-Al0.5Ga1.5O3", "second": "beta-AlIn0.5Ga0.5O3"}, "junction": "β-Al₀.₅Ga₁.₅O₃/β-AlIn₀.₅Ga₀.₅O₃ on β-Al₀.₅Ga₁.₅O₃(010)", "structure": "β-gallia", "substrate": "β-Al₀.₅Ga₁.₅O₃", "face": "(010)", "method": {"program": "dft", "version": "0.2.0 for most permittivities and relaxations of superlattices", "settings": "PAW at 520 eV. Each layer is relaxed in r²SCAN as a strained bulk crystal. Its band edges are those of a dielectric-dependent hybrid, which is PBE0 with its share of exact exchange set once to the inverse of the layer's electronic permittivity in r²SCAN. r²SCAN adds the shifts from a finer k-mesh and from spin–orbit coupling. The potentials at the atoms of an r²SCAN superlattice line up the two layers, whose middles are held while the interfaces relax, and the barriers are the mean of its two interfaces'."}, "check_against_measurements": {"summary": "The barrier for electrons was compared with 10 measured junctions of β-(Al,Ga)₂O₃ on β-Ga₂O₃ (Bhuiyan et al., 2020, 2021 and 2023; Wakabayashi et al., 2018), each a valence offset from photoemission plus measured gaps, with up to 52% Al, which was rounded to eighths. Its mean error was 0.07 eV in a value and 0.12 eV in a change between two junctions, but nine of the ten come from one laboratory and are uncertain by 0.15 to 0.2 eV, and four are on (100), which isn't offered here since its calculated value depends by up to 0.2 eV on where the alloy's cell is cut. The barrier for holes, on which the type of alignment rests, failed its check, and the face's effect, alloys with In or more Al, other substrates and the gaps are unchecked.", "properties": {"barrier for electrons": {"bar": "met", "least_change_taken_as_resolved": "0.2 eV"}}, "failed": {"barrier for holes": "an error in a change of 0.133 eV, against a bar of 0.06 and 0.125 for predicting no change"}}, "warnings": "An alloy is one small ordered cell, the interfaces are undoped, and the atoms don't vibrate. Whether a layer could be grown, or would relax its strain, separate or take another structure, is untested.", "definitions": "The barrier for electrons is the second layer's conduction edge less the first's, and that for holes is the first's valence edge less the second's. Of the four methods, the last is the result, and the only one that the check against measurements speaks of. The substrate only sets the lattice in the plane. Strain is positive under tension, against a lattice that in an alloy is interpolated linearly between calculated ones.", "barriers_from_the_first_layer_into_the_second_eV": {"r²SCAN": {"electrons": -0.487, "holes": 0.074}, "HSE06": {"electrons": -0.55, "holes": 0.066}, "dielectric-dependent hybrid": {"electrons": -0.536, "holes": 0.125}, "that hybrid with spin–orbit coupling": {"electrons": -0.536, "holes": 0.125}}, "calculated_alignment": "staggered (type II)", "layers": [{"material": "β-Al₀.₅Ga₁.₅O₃", "is_an_ordered_model_of_an_alloy": true, "strains_along_the_cell_vectors_in_the_plane_percent": [0.0, 0.0], "principal_strains_in_the_plane_percent": [-0.0, 0.0], "strain_along_the_growth_percent": -0.35, "mean_bonds_A": {"Al–O": 1.939, "Ga–O": 1.987, "Ga–O in tetrahedra": 1.842}, "electronic_permittivity_r2scan": 3.55, "share_of_exact_exchange": 0.282, "orbitals_of_the_edges_r2scan": {"valence": {"O 2p": 0.984, "Ga 3d": 0.011}, "conduction": {"O 2s": 0.308, "O 2p": 0.046, "Al 3s": 0.074, "Ga 4s": 0.559, "Ga 4p": 0.012}}, "gap_eV": {"r²SCAN": 3.394, "HSE06": 4.526, "dielectric-dependent hybrid": 5.583, "that hybrid with spin–orbit coupling": 5.583}, "structure_before_relaxing_A": {"symbols": ["O", "O", "O", "O", "O", "O", "O", "O", "O", "O", "O", "O", "Al", "Al", "Ga", "Ga", "Ga", "Ga", "Ga", "Ga"], "cell": [[5.761, 0.0, 0.0], [-2.910677, 11.787965, 0.0], [0.0, 0.0, 3.007]], "positions": [[0.153448, 1.945014, 0.0], [2.739896, 2.039318, 0.0], [0.036881, 5.846831, 0.0], [2.813442, 5.941134, 0.0], [0.110427, 9.748647, 0.0], [2.696875, 9.842951, 0.0], [4.26878, 0.047152, 1.5035], [1.565766, 3.854665, 1.5035], [4.152213, 3.948968, 1.5035], [-1.30189, 7.838997, 1.5035], [1.284557, 7.933301, 1.5035], [-1.418457, 11.740813, 1.5035], [2.962416, 4.007908, 0.0], [-0.112093, 7.780057, 0.0], [1.343246, 1.886074, 1.5035], [1.507077, 9.901891, 1.5035], [4.318034, 1.060917, 0.0], [-1.467711, 10.727048, 0.0], [-0.012373, 4.833066, 1.5035], [2.862695, 6.954899, 1.5035]]}, "structure_after_relaxing_A": {"symbols": ["O", "O", "O", "O", "O", "O", "O", "O", "O", "O", "O", "O", "Al", "Al", "Ga", "Ga", "Ga", "Ga", "Ga", "Ga"], "cell": [[5.761, 0.0, 0.0], [-2.910677, 11.787965, 0.0], [0.0, 0.0, 2.996331]], "positions": [[0.148571, 1.977294, -0.0], [2.762828, 2.112978, -0.0], [0.02595, 5.896006, -0.0], [2.824373, 5.89196, 0.0], [0.087495, 9.674987, 0.0], [2.701752, 9.810671, 0.0], [4.266325, 0.030011, 1.498166], [1.598847, 3.895765, 1.498166], [4.111105, 3.992489, 1.498166], [-1.260782, 7.795476, 1.498166], [1.251476, 7.8922, 1.498166], [-1.416002, 11.757954, 1.498166], [2.954173, 4.044732, -0.0], [-0.10385, 7.743233, 0.0], [1.365793, 1.907407, 1.498166], [1.48453, 9.880558, 1.498166], [4.314434, 1.085655, -0.0], [-1.464111, 10.702311, 0.0], [-0.021219, 4.838561, 1.498166], [2.871541, 6.949404, 1.498166]]}}, {"material": "β-AlIn₀.₅Ga₀.₅O₃", "is_an_ordered_model_of_an_alloy": true, "strains_along_the_cell_vectors_in_the_plane_percent": [-1.0, -2.04], "principal_strains_in_the_plane_percent": [-2.67, -0.74], "strain_along_the_growth_percent": 1.59, "mean_bonds_A": {"In–O": 2.123, "Al–O": 1.969, "Al–O in tetrahedra": 1.783, "Ga–O in tetrahedra": 1.827}, "electronic_permittivity_r2scan": 3.44, "share_of_exact_exchange": 0.291, "orbitals_of_the_edges_r2scan": {"valence": {"O 2p": 0.968, "Al 3p": 0.019}, "conduction": {"O 2s": 0.267, "O 2p": 0.133, "In 5s": 0.209, "In 5p": 0.022, "Al 3s": 0.104, "Al 3p": 0.01, "Ga 4s": 0.242, "Ga 4p": 0.013}}, "gap_eV": {"r²SCAN": 2.981, "HSE06": 4.041, "dielectric-dependent hybrid": 5.172, "that hybrid with spin–orbit coupling": 5.173}, "structure_before_relaxing_A": {"symbols": ["O", "O", "O", "O", "O", "O", "O", "O", "O", "O", "O", "O", "In", "In", "Al", "Al", "Al", "Al", "Ga", "Ga"], "cell": [[5.761, 0.0, 0.0], [-2.910677, 11.787965, 0.0], [0.0, 0.0, 3.099863]], "positions": [[0.153448, 1.945014, 0.0], [2.739896, 2.039318, 0.0], [0.036881, 5.846831, 0.0], [2.813442, 5.941134, 0.0], [0.110427, 9.748647, 0.0], [2.696875, 9.842951, 0.0], [4.26878, 0.047152, 1.549932], [1.565766, 3.854665, 1.549932], [4.152213, 3.948968, 1.549932], [-1.30189, 7.838997, 1.549932], [1.284557, 7.933301, 1.549932], [-1.418457, 11.740813, 1.549932], [2.962416, 4.007908, 0.0], [-0.112093, 7.780057, 0.0], [1.343246, 1.886074, 1.549932], [1.507077, 9.901891, 1.549932], [4.318034, 1.060917, 0.0], [-1.467711, 10.727048, 0.0], [-0.012373, 4.833066, 1.549932], [2.862695, 6.954899, 1.549932]]}, "structure_after_relaxing_A": {"symbols": ["O", "O", "O", "O", "O", "O", "O", "O", "O", "O", "O", "O", "In", "In", "Al", "Al", "Al", "Al", "Ga", "Ga"], "cell": [[5.761, 0.0, 0.0], [-2.910677, 11.787965, 0.0], [0.0, 0.0, 3.116673]], "positions": [[0.158576, 1.725917, 0.0], [2.696049, 1.780683, 0.0], [0.059445, 5.734886, -0.0], [2.790878, 6.053079, 0.0], [0.154274, 10.007282, -0.0], [2.691747, 10.062048, 0.0], [4.302627, 0.124923, 1.558336], [1.451745, 3.617103, 1.558336], [4.265273, 3.786658, 1.558336], [-1.41495, 8.001308, 1.558336], [1.398577, 8.170862, 1.558336], [-1.452304, 11.663042, 1.558336], [2.915711, 3.918038, 0.0], [-0.065388, 7.869927, -0.0], [1.277426, 1.68815, 1.558336], [1.572897, 10.099815, 1.558336], [4.30872, 0.975984, -0.0], [-1.458397, 10.811981, 0.0], [0.008825, 4.746851, 1.558336], [2.841498, 7.041114, 1.558336]]}}], "superlattice": {"thicknesses_A": {"β-Al₀.₅Ga₁.₅O₃": 10.5, "β-AlIn₀.₅Ga₀.₅O₃": 10.9}, "atoms_held": [2, 5, 9, 12, 16, 19, 22, 25, 29, 32, 36, 39, 44, 47, 50, 53, 58, 61, 64, 67, 71, 74, 78, 81, 85, 88, 93, 96, 100, 103, 107, 110, 113, 116, 121, 124, 127, 130, 135, 138], "structure_before_relaxing_A": {"symbols": ["O", "O", "O", "O", "O", "O", "O", "O", "O", "O", "O", "O", "O", "O", "O", "O", "O", "O", "O", "O", "O", "O", "O", "O", "O", "O", "O", "O", "O", "O", "O", "O", "O", "O", "O", "O", "O", "O", "O", "O", "O", "O", "Al", "Al", "Al", "Al", "Al", "Al", "Al", "Ga", "Ga", "Ga", "Ga", "Ga", "Ga", "Ga", "Ga", "Ga", "Ga", "Ga", "Ga", "Ga", "Ga", "Ga", "Ga", "Ga", "Ga", "Ga", "Ga", "Ga", "O", "O", "O", "O", "O", "O", "O", "O", "O", "O", "O", "O", "O", "O", "O", "O", "O", "O", "O", "O", "O", "O", "O", "O", "O", "O", "O", "O", "O", "O", "O", "O", "O", "O", "O", "O", "O", "O", "O", "O", "O", "O", "In", "In", "In", "In", "In", "In", "In", "Al", "Al", "Al", "Al", "Al", "Al", "Al", "Al", "Al", "Al", "Al", "Al", "Al", "Al", "Ga", "Ga", "Ga", "Ga", "Ga", "Ga", "Ga"], "cell": [[5.761, 0.0, 0.0], [-2.910677, 11.787965, 0.0], [0.0, 0.0, 21.395514]], "positions": [[0.148571, 1.977294, -0.0], [0.148571, 1.977294, 2.996331], [0.148571, 1.977294, 5.992662], [0.148571, 1.977294, 8.988993], [2.762828, 2.112978, 2.996331], [2.762828, 2.112978, 5.992662], [2.762828, 2.112978, 8.988993], [0.02595, 5.896006, -0.0], [0.02595, 5.896006, 2.996331], [0.02595, 5.896006, 5.992662], [0.02595, 5.896006, 8.988993], [2.824373, 5.89196, 2.996331], [2.824373, 5.89196, 5.992662], [2.824373, 5.89196, 8.988993], [0.087495, 9.674987, -0.0], [0.087495, 9.674987, 2.996331], [0.087495, 9.674987, 5.992662], [0.087495, 9.674987, 8.988993], [2.701752, 9.810671, 2.996331], [2.701752, 9.810671, 5.992662], [2.701752, 9.810671, 8.988993], [4.266325, 0.030011, 1.498166], [4.266325, 0.030011, 4.494497], [4.266325, 0.030011, 7.490828], [1.598847, 3.895765, 1.498166], [1.598847, 3.895765, 4.494497], [1.598847, 3.895765, 7.490828], [1.598847, 3.895765, 10.487159], [4.111105, 3.992489, 1.498166], [4.111105, 3.992489, 4.494497], [4.111105, 3.992489, 7.490828], [-1.260782, 7.795476, 1.498166], [-1.260782, 7.795476, 4.494497], [-1.260782, 7.795476, 7.490828], [-1.260782, 7.795476, 10.487159], [1.251476, 7.8922, 1.498166], [1.251476, 7.8922, 4.494497], [1.251476, 7.8922, 7.490828], [-1.416002, 11.757954, 1.498166], [-1.416002, 11.757954, 4.494497], [-1.416002, 11.757954, 7.490828], [-1.416002, 11.757954, 10.487159], [2.954173, 4.044732, -0.0], [2.954173, 4.044732, 2.996331], [2.954173, 4.044732, 5.992662], [2.954173, 4.044732, 8.988993], [-0.10385, 7.743233, 2.996331], [-0.10385, 7.743233, 5.992662], [-0.10385, 7.743233, 8.988993], [1.365793, 1.907407, 1.498166], [1.365793, 1.907407, 4.494497], [1.365793, 1.907407, 7.490828], [1.48453, 9.880558, 1.498166], [1.48453, 9.880558, 4.494497], [1.48453, 9.880558, 7.490828], [1.48453, 9.880558, 10.487159], [4.314434, 1.085655, -0.0], [4.314434, 1.085655, 2.996331], [4.314434, 1.085655, 5.992662], [4.314434, 1.085655, 8.988993], [-1.464111, 10.702311, 2.996331], [-1.464111, 10.702311, 5.992662], [-1.464111, 10.702311, 8.988993], [-0.021219, 4.838561, 1.498166], [-0.021219, 4.838561, 4.494497], [-0.021219, 4.838561, 7.490828], [2.871541, 6.949404, 1.498166], [2.871541, 6.949404, 4.494497], [2.871541, 6.949404, 7.490828], [2.871541, 6.949404, 10.487159], [0.158576, 1.725917, 12.045495], [0.158576, 1.725917, 15.162168], [0.158576, 1.725917, 18.278841], [2.696049, 1.780683, 12.045495], [2.696049, 1.780683, 15.162168], [2.696049, 1.780683, 18.278841], [2.696049, 1.780683, 0.0], [0.059445, 5.734886, 12.045495], [0.059445, 5.734886, 15.162168], [0.059445, 5.734886, 18.278841], [2.790878, 6.053079, 12.045495], [2.790878, 6.053079, 15.162168], [2.790878, 6.053079, 18.278841], [2.790878, 6.053079, 0.0], [0.154274, 10.007282, 12.045495], [0.154274, 10.007282, 15.162168], [0.154274, 10.007282, 18.278841], [2.691747, 10.062048, 12.045495], [2.691747, 10.062048, 15.162168], [2.691747, 10.062048, 18.278841], [2.691747, 10.062048, 0.0], [4.302627, 0.124923, 10.487158], [4.302627, 0.124923, 13.603831], [4.302627, 0.124923, 16.720504], [4.302627, 0.124923, 19.837177], [1.451745, 3.617103, 13.603831], [1.451745, 3.617103, 16.720504], [1.451745, 3.617103, 19.837177], [4.265273, 3.786658, 10.487158], [4.265273, 3.786658, 13.603831], [4.265273, 3.786658, 16.720504], [4.265273, 3.786658, 19.837177], [-1.41495, 8.001308, 13.603831], [-1.41495, 8.001308, 16.720504], [-1.41495, 8.001308, 19.837177], [1.398577, 8.170862, 10.487158], [1.398577, 8.170862, 13.603831], [1.398577, 8.170862, 16.720504], [1.398577, 8.170862, 19.837177], [-1.452304, 11.663042, 13.603831], [-1.452304, 11.663042, 16.720504], [-1.452304, 11.663042, 19.837177], [2.915711, 3.918038, 12.045495], [2.915711, 3.918038, 15.162168], [2.915711, 3.918038, 18.278841], [-0.065388, 7.869927, 12.045495], [-0.065388, 7.869927, 15.162168], [-0.065388, 7.869927, 18.278841], [-0.065388, 7.869927, 0.0], [1.277426, 1.68815, 10.487158], [1.277426, 1.68815, 13.603831], [1.277426, 1.68815, 16.720504], [1.277426, 1.68815, 19.837177], [1.572897, 10.099815, 13.603831], [1.572897, 10.099815, 16.720504], [1.572897, 10.099815, 19.837177], [4.30872, 0.975984, 12.045495], [4.30872, 0.975984, 15.162168], [4.30872, 0.975984, 18.278841], [-1.458397, 10.811981, 12.045495], [-1.458397, 10.811981, 15.162168], [-1.458397, 10.811981, 18.278841], [-1.458397, 10.811981, 0.0], [0.008825, 4.746851, 10.487158], [0.008825, 4.746851, 13.603831], [0.008825, 4.746851, 16.720504], [0.008825, 4.746851, 19.837177], [2.841498, 7.041114, 13.603831], [2.841498, 7.041114, 16.720504], [2.841498, 7.041114, 19.837177]]}, "structure_after_relaxing_A": {"symbols": ["O", "O", "O", "O", "O", "O", "O", "O", "O", "O", "O", "O", "O", "O", "O", "O", "O", "O", "O", "O", "O", "O", "O", "O", "O", "O", "O", "O", "O", "O", "O", "O", "O", "O", "O", "O", "O", "O", "O", "O", "O", "O", "Al", "Al", "Al", "Al", "Al", "Al", "Al", "Ga", "Ga", "Ga", "Ga", "Ga", "Ga", "Ga", "Ga", "Ga", "Ga", "Ga", "Ga", "Ga", "Ga", "Ga", "Ga", "Ga", "Ga", "Ga", "Ga", "Ga", "O", "O", "O", "O", "O", "O", "O", "O", "O", "O", "O", "O", "O", "O", "O", "O", "O", "O", "O", "O", "O", "O", "O", "O", "O", "O", "O", "O", "O", "O", "O", "O", "O", "O", "O", "O", "O", "O", "O", "O", "O", "O", "In", "In", "In", "In", "In", "In", "In", "Al", "Al", "Al", "Al", "Al", "Al", "Al", "Al", "Al", "Al", "Al", "Al", "Al", "Al", "Ga", "Ga", "Ga", "Ga", "Ga", "Ga", "Ga"], "cell": [[5.761, 0.0, 0.0], [-2.910677, 11.787965, 0.0], [0.0, 0.0, 21.395514]], "positions": [[0.193661, 1.867858, -0.125937], [0.161403, 1.967599, 2.965882], [0.148571, 1.977294, 5.992662], [0.207195, 1.869514, 9.078169], [2.754466, 2.0905, 2.996249], [2.762828, 2.112978, 5.992662], [2.741407, 2.05084, 9.022504], [0.048516, 5.737363, -0.03897], [0.02498, 5.88474, 2.974227], [0.02595, 5.896006, 5.992662], [0.048807, 5.924782, 8.992485], [2.791053, 5.84246, 3.020143], [2.824373, 5.89196, 5.992662], [2.797319, 5.846852, 8.989586], [0.123531, 9.940187, -0.100786], [0.098659, 9.698075, 2.993863], [0.087495, 9.674987, 5.992662], [0.09948, 9.724717, 8.978002], [2.695089, 9.884372, 2.9865], [2.701752, 9.810671, 5.992662], [2.692458, 9.897126, 9.022173], [4.276846, 0.08424, 1.464994], [4.266325, 0.030011, 4.494497], [4.275759, 0.058529, 7.508409], [1.588649, 3.839868, 1.480063], [1.598847, 3.895765, 4.494497], [1.587176, 3.874783, 7.491062], [1.532391, 3.744968, 10.392184], [4.081538, 3.95245, 1.518599], [4.111105, 3.992489, 4.494497], [4.116206, 3.980198, 7.462307], [-1.379469, 7.8329, 1.697762], [-1.260782, 7.795476, 4.494497], [-1.266866, 7.789582, 7.458638], [-1.337541, 7.872673, 10.285441], [1.318186, 7.959392, 1.606314], [1.251476, 7.8922, 4.494497], [1.259962, 7.904673, 7.483565], [-1.424273, 11.710332, 1.414852], [-1.416002, 11.757954, 4.494497], [-1.409354, 11.74421, 7.497029], [-1.42737, 11.731276, 10.584709], [2.913162, 3.956773, 0.042391], [2.939858, 4.001368, 3.019259], [2.954173, 4.044732, 5.992662], [2.930951, 3.975051, 8.919419], [-0.096221, 7.767058, 3.050763], [-0.10385, 7.743233, 5.992662], [-0.085637, 7.801036, 8.91272], [1.352619, 1.839276, 1.438773], [1.365793, 1.907407, 4.494497], [1.354302, 1.868829, 7.517206], [1.553559, 9.967077, 1.441458], [1.48453, 9.880558, 4.494497], [1.492703, 9.922475, 7.507682], [1.542832, 9.990213, 10.568817], [4.315726, 1.065287, -0.092675], [4.319499, 1.08477, 2.991283], [4.314434, 1.085655, 5.992662], [4.324859, 1.083391, 9.039646], [-1.445371, 10.720532, 2.969581], [-1.464111, 10.702311, 5.992662], [-1.449825, 10.738411, 9.037699], [-0.038775, 4.763499, 1.513066], [-0.021219, 4.838561, 4.494497], [-0.024288, 4.846076, 7.494791], [2.835769, 6.88406, 1.527237], [2.871541, 6.949404, 4.494497], [2.869091, 6.937845, 7.496016], [2.854082, 6.982589, 10.428825], [0.163436, 1.806084, 12.072106], [0.158576, 1.725917, 15.162168], [0.156185, 1.789481, 18.271123], [2.718374, 1.851517, 12.035318], [2.696049, 1.780683, 15.162168], [2.708092, 1.815607, 18.286287], [2.729285, 2.029824, -0.064486], [0.033314, 5.679711, 12.050125], [0.059445, 5.734886, 15.162168], [-0.016099, 5.672486, 18.305269], [2.817306, 6.101561, 12.052994], [2.790878, 6.053079, 15.162168], [2.734777, 6.044884, 18.251108], [2.802554, 5.873674, -0.036646], [0.126862, 9.940478, 12.094648], [0.154274, 10.007282, 15.162168], [0.149579, 9.970382, 18.274129], [2.731968, 9.982393, 12.126758], [2.691747, 10.062048, 15.162168], [2.701217, 10.046053, 18.254718], [2.727326, 9.983661, -0.123006], [4.283283, 0.099147, 10.586445], [4.302856, 0.115535, 13.605321], [4.302627, 0.124923, 16.720504], [4.295842, 0.079288, 19.75483], [1.482154, 3.634269, 13.591039], [1.451745, 3.617103, 16.720504], [1.52946, 3.704521, 19.929586], [4.185034, 3.91397, 10.286269], [4.260938, 3.768461, 13.587505], [4.265273, 3.786658, 16.720504], [4.13374, 3.872022, 20.040875], [-1.405041, 7.995691, 13.59069], [-1.41495, 8.001308, 16.720504], [-1.461001, 7.936143, 19.836469], [1.30677, 7.990475, 10.376502], [1.367954, 8.151945, 13.590574], [1.398577, 8.170862, 16.720504], [1.374717, 8.107098, 19.839438], [-1.442546, 11.694583, 13.616712], [-1.452304, 11.663042, 16.720504], [-1.430309, 11.722729, 19.794711], [2.963336, 3.996903, 11.982033], [2.915711, 3.918038, 15.162168], [2.945163, 3.952563, 18.323217], [-0.115704, 7.792719, 11.981482], [-0.065388, 7.869927, 15.162168], [-0.080989, 7.80966, 18.293501], [-0.139673, 7.811065, 0.028677], [1.35093, 1.796633, 10.568787], [1.292244, 1.728862, 13.62594], [1.277426, 1.68815, 16.720504], [1.343955, 1.77538, 19.779584], [1.549878, 10.068461, 13.632558], [1.572897, 10.099815, 16.720504], [1.548358, 10.036858, 19.770898], [4.323873, 1.027219, 12.091854], [4.30872, 0.975984, 15.162168], [4.321112, 1.001394, 18.25256], [-1.452815, 10.801758, 12.096711], [-1.458397, 10.811981, 15.162168], [-1.451351, 10.796099, 18.268153], [-1.458459, 10.797493, -0.100489], [0.005508, 4.7839, 10.431233], [0.013068, 4.725366, 13.614179], [0.008825, 4.746851, 16.720504], [-0.024436, 4.681785, 19.878567], [2.833369, 7.061197, 13.615664], [2.841498, 7.041114, 16.720504], [2.803451, 6.947596, 19.858408]]}}, "run_times": ["r²SCAN relaxation of a strained layer in the DFT code, 2 runs (20 atoms): 26 to 40 s each on 16 vCPUs (AMD EPYC, Intel Xeon).", "r²SCAN bands and permittivity of a strained layer in the DFT code, 2 runs (20 atoms): 60 to 89 s each on 16 vCPUs (AMD EPYC).", "r²SCAN, HSE06, dielectric-dependent hybrid and spin–orbit levels of a strained layer in the DFT code, 2 runs (20 atoms): 65 to 81 s each on 16 vCPUs (AMD EPYC).", "r²SCAN relaxation of the superlattice (140 atoms): 208 s on 16 vCPUs (AMD EPYC)."]}